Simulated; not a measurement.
{"title": "Co-reactant's ligand exchange, on amorphous InGaZnO₄ with 6.9 OH per nm²: first InEt₃ binds at O–H and loses Et as C₂H₆; and in this step H₂O replaces the grafted group's Et with OH, releasing C₂H₆", "sort": "co-reactant's ligand exchange", "process": "Steps of this sort occur in a co-reactant's half-cycle of atomic layer deposition. These molecules and this surface are one of many combinations that were calculated for comparison, and need not be a working process.", "equation": "O–InEt₂* + H₂O → O–InEt(OH)* + C₂H₆", "notation": "A star marks what is bound to the surface. The atoms before a grafted atom count the surface's hydrogens that its ligands have taken, and it may be bonded to more. Et is ethyl.", "surface": "amorphous InGaZnO₄ with 6.9 OH per nm², carrying the product of O–H* + InEt₃ → O–InEt₂* + C₂H₆. Its In atom is bonded to two O of the face's own", "molecules": ["InEt₃, triethylindium", "H₂O, water", "C₂H₆, ethane"], "series": [{"series": "on several surfaces: first InEt₃ binds at X–H and loses Et as C₂H₆; and in this step H₂O replaces the grafted group's Et with OH, releasing C₂H₆", "what_changes": "the surface", "here": "amorphous InGaZnO₄ with 6.9 OH per nm²"}, {"series": "on amorphous InGaZnO₄ with 6.9 OH per nm²: first MEt₃ binds at O–H and loses Et as C₂H₆; and in this step H₂O replaces the grafted group's Et with OH, releasing C₂H₆", "what_changes": "the central atom M", "here": "In"}, {"series": "on amorphous InGaZnO₄ with 6.9 OH per nm²: first InL₃ binds at O–H and loses L as HL; and in this step H₂O replaces the grafted group's L with OH, releasing HL", "what_changes": "the ligand L", "here": "Et"}], "method": {"slab": "The slab was cut from a glass that the learned potential PET-MAD-S 1.6 quenched from the melt, and that r²SCAN+rVV10 relaxed to zero stress. Its lower part is held, and carries three split water molecules. That potential placed the water, and annealed the slab, and r²SCAN+rVV10 then chose among several forms. This is one patch of 1.2 nm² of one glass, whose sites differ from each other and from other patches'. For this record DFT relaxed all but the 49 held atoms of the slab's 119 (Ga₁₂In₁₃Zn₁₂C₄H₂₃O₅₅), in a periodic cell of 10.83 by 10.76 Å at 88° (1.16 nm²) that is 30 Å high. Any DFT that went into making the slab beforehand, as for its lattice constants, was done in our DFT code, another plane-wave PAW code.", "dft": "Plane-wave PAW DFT in VASP 6.6.1, with a cutoff of 500 eV, the Γ point alone, Gaussian smearing of 0.01 eV and a dipole correction. Each gas is one molecule in a box, at the same cutoff. The PAW datasets are VASP's C_GW_new, Ga_d, H_GW, In_d, O_GW_new and Zn_GW, whose projectors are applied in real space on slabs. Structures were converged on r²SCAN+rVV10's own forces, to 0.03 eV/Å unless a doubt says otherwise, by our optimiser, in which a learned potential only chooses the next point. Each energy is then a single point from a fresh start, with its total moment held at a whole number. Where a closed shell on a slab had orbitals that polarise easily, or a narrow gap, a start with opposed moments was tried too, and a triplet if that won, if the gap was narrow or, in r²SCAN+rVV10, if one atom had filled and empty levels close together. A molecule with a small gap was tried at other total moments. Other methods began from r²SCAN+rVV10's moments, and on a slab kept an open shell's total. The lowest state is given, and that search can miss a lower one. The values in HSE06-D3(BJ), rev-vdW-DF2 and RPBE are such single points on r²SCAN+rVV10's structures, and not those methods' own minima or saddles. RPBE has no dispersion term, so can put a state that dispersion binds, as it does a large adsorbed molecule, far too high. Short launches in RPBE start each run, seed its spins, and print the charges of r²SCAN+rVV10's orbitals, which they then hold still. Their energies and forces, of which VASP can warn, aren't used.", "search": "Paths were searched with the potential PET-MAD (PET-MAD-S 1.6, learned from r²SCAN without spin), with D3(BJ) added. From 5 choices of reacting atoms it relaxed 224 poses with the bonds half made, tried to climb from 32 of them to saddles, and drove the bonds from 20 other starts, and found 44 paths, repeats included. The choices were of these sorts: at the grafted In, with the molecule's hydrogen going straight to the Et; at the grafted In, with the molecule's proton passed on by an OH bonded to two Zn; at the grafted In, with the molecule's proton passed on by an OH bonded to one Ga and one In; at the grafted In, with the molecule's proton passed on by an OH bonded to one Ga. A second learned potential made 173 further searches for saddles and relaxed 200 poses of the adsorbed gas. The path that is given began as the second potential's proposal. 7 of the lowest paths were then tried in DFT. The record gives one that runs downhill from the gas if there is one, and otherwise the lowest, preferring those without side reactions. Each saddle has a negative curvature in DFT, and was followed down on both sides. A lower path, or another reaction altogether, may exist. Any barrier between the gas and the path's start wasn't searched for in DFT.", "zero_point_terms": "They are harmonic, from the vibrations of 16 atoms at and around the reacting bonds, with all the others held. Each is for r²SCAN+rVV10's own states, and needn't suit a method whose value is between others. DFT's are from central differences of 0.03 Å, which soften the turning of an X–H, so that a free H₂'s or HF's reads up to about 200i cm⁻¹. "}, "known_errors": ["This sort of step missed our check against measurements. Against 4 measured apparent activation energies, of silanes with silica's OH and of water with Al–CH₃, with zero-point terms added, r²SCAN+rVV10 was off by 0.27 eV on average (31% of their mean size), and too low in 2. On the same structures the error was 0.26 eV (30%) in HSE06-D3(BJ), 0.28 eV (33%) in rev-vdW-DF2, 0.48 eV (56%) in RPBE. Of 5 differences over 0.3 eV between those cases, r²SCAN+rVV10 had the right sign in 3, and was off by 0.45 eV (55%) on average. One reference was measured in supercritical CO₂, and one is our slope through two measured rates. No barrier of a metal precursor, or on a nitride, was checked. As a rough test of energies, one molecule's ligand exchanges in r²SCAN+rVV10 released this share of a whole cycle's measured heat, which includes the film's condensation: 72% for Al₂O₃. These checks, and any counts of repeated searches, are from calculations in our DFT code, another code. On our DFT code's structures for 81 cases, VASP's barriers and energies differed from that code's by a mean 0.016 eV in r²SCAN+rVV10 (1.4% of their mean size), by 0.009 eV or less in HSE06-D3(BJ) and RPBE (under 1%), and by 0.031 eV in rev-vdW-DF2 (3%). In the 38 quickest of 64 cases that were repeated whole, r²SCAN+rVV10's values differed by a median 0.013 eV (1%). But three of those searches ended with another path or site, and had values up to fourfold, or 1.5 eV, apart.", "In 97 random steps of this kind, searched with one potential, a second search with twice the tries found a path more than 0.1 eV lower, or one with no barrier, in 16, where barriers averaged 0.9 eV. Three slower ones hadn't ended, and neither search can find a mechanism that wasn't among its routes.", "In our DFT code, a finer k-mesh moved barriers and reaction energies by under 0.01 eV on average (under 1%), and by 0.17 eV at most.", "Energies are electronic ones, extrapolated to no smearing, with no zero-point, thermal or entropy terms and no spin–orbit coupling. They hold for this slab and coverage, and the slab's size wasn't varied for this case."], "doubts": ["Some of these results are doubtful; see the notes after them."], "reacting_bonds": {"site_and_mechanism": "at the grafted In, with the molecule's hydrogen going straight to the Et", "bonds_to_form": ["H121–C107", "In105–O120"], "bonds_to_break": ["O120–H121", "In105–C107"]}, "outcome": "One saddle was found on the path.", "values": [{"quantity": "barrier", "definition": "The energy of the saddle less that of the adsorbed complex. The path itself starts 0.21 eV above the latter, and no barrier between those two was calculated.", "eV": {"r²SCAN+rVV10": 1.3, "HSE06-D3(BJ)": 1.37, "rev-vdW-DF2": 1.34, "RPBE": 1.44}, "agreement": "The slab's 3 methods with dispersion span 0.07 eV, or 5% of r²SCAN+rVV10's value.", "zero_point_term_to_add_eV": {"r²SCAN+rVV10": -0.13}}, {"quantity": "saddle's energy from the gas", "definition": "The energy of the saddle less that of the reactants apart. It's negative where the saddle lies below the gas's level.", "eV": {"r²SCAN+rVV10": 0.36, "HSE06-D3(BJ)": 0.57, "rev-vdW-DF2": 0.55, "RPBE": 1.15}, "agreement": "The slab's 3 methods with dispersion agree on the sign, and span 0.21 eV, or 58% of r²SCAN+rVV10's value. RPBE, without dispersion, has the same sign as r²SCAN+rVV10.", "zero_point_term_to_add_eV": {"r²SCAN+rVV10": -0.03}}, {"quantity": "reverse barrier", "definition": "The energy of the saddle less that of the path's end.", "eV": {"r²SCAN+rVV10": 1.41, "HSE06-D3(BJ)": 1.39, "rev-vdW-DF2": 1.31, "RPBE": 1.28}, "agreement": "The slab's 3 methods with dispersion span 0.10 eV, or 7% of r²SCAN+rVV10's value.", "zero_point_term_to_add_eV": {"r²SCAN+rVV10": -0.14}}, {"quantity": "adsorption energy", "definition": "The energy of the adsorbed complex less that of the reactants apart. It's negative where the gas binds, before it reacts. Only places near the reacting sites were searched.", "eV": {"r²SCAN+rVV10": -0.94, "HSE06-D3(BJ)": -0.8, "rev-vdW-DF2": -0.79, "RPBE": -0.28}, "agreement": "The slab's 3 methods with dispersion agree on the sign, and span 0.15 eV, or 16% of r²SCAN+rVV10's value. RPBE, without dispersion, has the same sign as r²SCAN+rVV10.", "zero_point_term_to_add_eV": {"r²SCAN+rVV10": 0.1}}, {"quantity": "reaction energy", "definition": "The energy of the products apart less that of the reactants apart. It's negative where the step releases energy. The surface after was relaxed from this path's end, and may not be in its lowest form.", "eV": {"r²SCAN+rVV10": -0.65, "HSE06-D3(BJ)": -0.46, "rev-vdW-DF2": -0.48, "RPBE": -0.6}, "agreement": "The slab's 3 methods with dispersion agree on the sign, and span 0.19 eV, or 29% of r²SCAN+rVV10's value. RPBE, without dispersion, has the same sign as r²SCAN+rVV10.", "zero_point_term_to_add_eV": {"r²SCAN+rVV10": 0.06}}, {"quantity": "reaction energy to the lowest product found", "definition": "The same equation's energy, to the lowest product of a separate search over sites and conformers, which a learned potential proposed and DFT relaxed. No path to that product was calculated. This case's series take this value. Its route or site, before it relaxed: with the In set on three O of the face's, in a search over the places beside its anchor. In it O61 is bonded to H121, Zn75 and Zn60; O69 is bonded to Zn73, Ga81 and Ga84; In105 is bonded to O82, O99, O120 and C114; O120 is bonded to H122, Ga70 and In105; H121 is bonded to O61.", "eV": {"r²SCAN+rVV10": -1.19, "HSE06-D3(BJ)": -0.98, "rev-vdW-DF2": -1.09, "RPBE": -1.29}, "agreement": "The slab's 3 methods with dispersion agree on the sign, and span 0.21 eV, or 18% of r²SCAN+rVV10's value. RPBE, without dispersion, has the same sign as r²SCAN+rVV10."}, {"quantity": "reaction energy before anything leaves", "definition": "The energy of the path's end less that of the reactants apart.", "eV": {"r²SCAN+rVV10": -1.05, "HSE06-D3(BJ)": -0.82, "rev-vdW-DF2": -0.75, "RPBE": -0.13}, "agreement": "The slab's 3 methods with dispersion agree on the sign, and span 0.30 eV, or 29% of r²SCAN+rVV10's value. RPBE, without dispersion, has the same sign as r²SCAN+rVV10.", "zero_point_term_to_add_eV": {"r²SCAN+rVV10": 0.1}}, {"quantity": "desorption energy of what leaves", "definition": "The energy of the products apart less that of the path's end. It includes the surface's relaxation afterwards, and no barrier to it was searched for.", "eV": {"r²SCAN+rVV10": 0.4, "HSE06-D3(BJ)": 0.36, "rev-vdW-DF2": 0.27, "RPBE": -0.47}, "agreement": "The slab's 3 methods with dispersion agree on the sign, and span 0.13 eV, or 32% of r²SCAN+rVV10's value. RPBE, without dispersion, has the opposite sign to r²SCAN+rVV10.", "zero_point_term_to_add_eV": {"r²SCAN+rVV10": -0.04}}], "rate_constants": {"about": "log₁₀ of rates in s⁻¹ over one saddle at one site, by harmonic transition-state theory. Each takes its method's energies, and r²SCAN+rVV10's quantum vibrations of the atoms that the zero-point terms cover, with those under 50 cm⁻¹ raised to that. The spread is that of the methods with dispersion. It isn't the whole error, since tunnelling, other paths, anharmonic motion and the other atoms' entropy are left out. None is given where a barrier is too low for the theory, or from a molecule that the method binds by under 3kT. They haven't been checked against measurements, and aren't rates of growth or etching.", "tables": [{"of": "From the gas over the saddle. It's for a free site and an ideal gas at 1 Torr, and holds while adsorbed molecules mostly desorb again. None is given where they would mostly fill the site.", "rates": [{"celsius": 100, "log10_per_second": {"r²SCAN+rVV10": null, "HSE06-D3(BJ)": -5.2, "rev-vdW-DF2": -4.9, "RPBE": -13.0}}, {"celsius": 200, "log10_per_second": {"r²SCAN+rVV10": -1.4, "HSE06-D3(BJ)": -3.7, "rev-vdW-DF2": -3.5, "RPBE": -9.9}, "spread_in_decades": 2.3}, {"celsius": 300, "log10_per_second": {"r²SCAN+rVV10": -0.8, "HSE06-D3(BJ)": -2.7, "rev-vdW-DF2": -2.5, "RPBE": -7.8}, "spread_in_decades": 1.9}, {"celsius": 400, "log10_per_second": {"r²SCAN+rVV10": -0.4, "HSE06-D3(BJ)": -2.0, "rev-vdW-DF2": -1.8, "RPBE": -6.3}, "spread_in_decades": 1.6}]}, {"of": "From the adsorbed complex over the saddle. The molecule can desorb instead, so this doesn't rank gases by how readily they react.", "rates": [{"celsius": 100, "log10_per_second": {"r²SCAN+rVV10": -3.8, "HSE06-D3(BJ)": -4.8, "rev-vdW-DF2": -4.4, "RPBE": -5.6}, "spread_in_decades": 1.0}, {"celsius": 200, "log10_per_second": {"r²SCAN+rVV10": -0.4, "HSE06-D3(BJ)": -1.2, "rev-vdW-DF2": -0.9, "RPBE": -1.8}, "spread_in_decades": 0.8}, {"celsius": 300, "log10_per_second": {"r²SCAN+rVV10": 1.8, "HSE06-D3(BJ)": 1.2, "rev-vdW-DF2": 1.4, "RPBE": 0.6}, "spread_in_decades": 0.6}, {"celsius": 400, "log10_per_second": {"r²SCAN+rVV10": 3.3, "HSE06-D3(BJ)": 2.8, "rev-vdW-DF2": 3.0, "RPBE": 2.3}, "spread_in_decades": 0.5}]}, {"of": "Backwards from the path's end over the saddle. The molecule can desorb instead, so this doesn't rank gases by how readily they react.", "rates": [{"celsius": 100, "log10_per_second": {"r²SCAN+rVV10": -5.2, "HSE06-D3(BJ)": -4.9, "rev-vdW-DF2": -3.8, "RPBE": null}, "spread_in_decades": 1.4}, {"celsius": 200, "log10_per_second": {"r²SCAN+rVV10": -1.5, "HSE06-D3(BJ)": -1.3, "rev-vdW-DF2": -0.4, "RPBE": null}, "spread_in_decades": 1.1}, {"celsius": 300, "log10_per_second": {"r²SCAN+rVV10": 0.8, "HSE06-D3(BJ)": 1.0, "rev-vdW-DF2": 1.8, "RPBE": null}, "spread_in_decades": 1.0}, {"celsius": 400, "log10_per_second": {"r²SCAN+rVV10": 2.5, "HSE06-D3(BJ)": 2.7, "rev-vdW-DF2": 3.3, "RPBE": null}, "spread_in_decades": 0.8}]}]}, "notes": ["HSE06-D3(BJ)'s exact exchange is on VASP's coarser grid (PRECFOCK = Fast). "], "states": {"about": "All of these are r²SCAN+rVV10's, unless a key names another method. An atom's number is its place in the cell, and a bonded neighbour is any atom within about 1.3 times the sum of the covalent radii, which at a saddle can be a mere contact. Energies count from the surface before the step, with any arriving gas far away. An imaginary wavenumber is from DFT's curvature along a direction that the optimiser's model gave, so its size is roughly a lower limit. Stiff vibrations are the harmonic ones above 1300 cm⁻¹, of the atoms around the reacting bonds alone. A slab's gap and edges are those of the whole thin slab at its k-points, surface states and underside included, so they aren't the material's own. Where a molecule has no bound empty level, its LUMO is a state of its box. The dipole is the whole cell's, and is positive where its positive end is on top. Bader's charges are from VASP's smooth valence density, in basins that critic2 found, and in tests lay up to 0.23 e from those of our DFT code (about 6% of Si's, and 10% of H's). ", "in_order": [{"state": "the surface before the step", "is": "a minimum", "lengths_Å": {"In105–C107": 2.17}, "bonded_neighbours_Å": {"In105": "O82 2.16, O69 2.25, C114 2.16, C107 2.17", "C107": "H112 1.09, H111 1.10, C106 1.53, In105 2.17"}, "bader_charges_e": {"In105": 1.36, "C107": -0.29}, "gap_eV": {"r²SCAN+rVV10": 1.85, "HSE06-D3(BJ)": 2.79}, "band_edges_from_the_vacuum_eV": {"r²SCAN+rVV10": {"highest_filled": -5.67, "lowest_empty": -3.83}, "HSE06-D3(BJ)": {"highest_filled": -6.29, "lowest_empty": -3.5}}, "dipole_e_Å": -0.23}, {"state": "the arriving gas", "is": "a molecule of H₂O", "lengths_Å": {"O120–H121": 0.96}, "stiff_vibrations_per_cm": [1629, 3778, 3882], "bonded_neighbours_Å": {"O120": "H121 0.96, H122 0.96", "H121": "O120 0.96"}, "bader_charges_e": {"O120": -1.25, "H121": 0.62}, "homo_lumo_gap_eV": {"r²SCAN+rVV10": 7.19, "HSE06-D3(BJ)": 7.95}}, {"state": "the adsorbed complex", "is": "a minimum off the path, the lowest that was found with the gas whole, which may lie at another site", "energy_eV": -0.94, "lengths_Å": {"O120–H121": 1.0, "O120–Ga65": 2.23, "H121–O66": 1.65}, "bonded_neighbours_Å": {"Ga65": "O53 1.86, O76 1.89, O54 1.91, O77 1.94, O120 2.23", "O66": "H101 0.98, Ga81 1.81", "O120": "H122 0.97, H121 1.00, Ga65 2.23", "H121": "O120 1.00"}, "bader_charges_e": {"Ga65": 1.95, "O66": -1.29, "O120": -1.32, "H121": 0.67, "sum over the atoms from the gas": 0.0}, "gap_eV": {"r²SCAN+rVV10": 1.82, "HSE06-D3(BJ)": 2.87}, "dipole_e_Å": -0.17, "other_bonds_since_the_reactants": "Ga65–O120 formed"}, {"state": "the path's start", "is": "a minimum", "energy_eV": -0.74, "lengths_Å": {"H121–C107": 2.71, "In105–O120": 4.37, "O120–H121": 0.96, "In105–C107": 2.18}, "other_bonds_since_the_reactants": "Ga58–O67 and Zn73–O120 formed, and O67–Zn73 and Zn75–O99 parted"}, {"state": "the saddle", "is": "a saddle", "energy_eV": 0.36, "lengths_Å": {"H121–C107": 1.37, "In105–O120": 3.11, "O120–H121": 1.28, "In105–C107": 2.42}, "angles_deg": {"O120–H121–C107": 161, "In105–C107–H121": 68, "H121–O120–In105": 41, "C107–In105–O120": 55}, "imaginary_wavenumber_per_cm": 1136, "bonded_neighbours_Å": {"In105": "O82 2.08, O69 2.14, C114 2.16, C107 2.42", "C107": "H111 1.10, H112 1.10, H121 1.37, C106 1.53, In105 2.42", "O120": "H122 0.97, Zn73 1.99", "H121": "C107 1.37"}, "bader_charges_e": {"In105": 1.51, "C107": -0.37, "O120": -1.27, "H121": 0.42}, "gap_eV": {"r²SCAN+rVV10": 2.07, "HSE06-D3(BJ)": 3.21}, "dipole_e_Å": 0.14, "other_bonds_since_the_reactants": "Ga58–O67 and Zn73–O120 formed, and O67–Zn73 parted"}, {"state": "the path's end", "is": "a minimum", "energy_eV": -1.05, "lengths_Å": {"H121–C107": 1.1, "In105–O120": 2.16, "O120–H121": 2.76, "In105–C107": 3.6}, "bonded_neighbours_Å": {"In105": "O82 2.10, O69 2.12, O120 2.16, C114 2.15", "C107": "H111 1.09, H121 1.10, H112 1.10, C106 1.52", "O120": "H122 0.96, Zn73 2.07, In105 2.16", "H121": "C107 1.10"}, "bader_charges_e": {"In105": 1.59, "C107": 0.03, "O120": -1.29, "H121": -0.04}, "gap_eV": {"r²SCAN+rVV10": 1.98, "HSE06-D3(BJ)": 3.12}, "dipole_e_Å": 0.18, "other_bonds_since_the_reactants": "Ga58–O67 and Zn73–O120 formed, and O67–Zn73 parted"}, {"state": "the surface after the step", "is": "a minimum", "lengths_Å": {"In105–O120": 2.15}, "stiff_vibrations_per_cm": [1444, 3047, 3098, 3796], "bonded_neighbours_Å": {"In105": "O82 2.09, O69 2.12, O120 2.15, C114 2.15", "O120": "H122 0.96, Zn73 2.09, In105 2.15"}, "bader_charges_e": {"In105": 1.58, "O120": -1.28}, "gap_eV": {"r²SCAN+rVV10": 1.98, "HSE06-D3(BJ)": 3.11}, "band_edges_from_the_vacuum_eV": {"r²SCAN+rVV10": {"highest_filled": -5.18, "lowest_empty": -3.2}, "HSE06-D3(BJ)": {"highest_filled": -5.97, "lowest_empty": -2.85}}, "dipole_e_Å": 0.21, "other_bonds_since_the_reactants": "Ga58–O67 and Zn73–O120 formed, and O67–Zn73 parted"}, {"state": "the leaving gas", "is": "a molecule of C₂H₆", "lengths_Å": {"H121–C107": 1.09}, "bonded_neighbours_Å": {"C107": "H112 1.09, H111 1.09, H121 1.09, C106 1.52", "H121": "C107 1.09"}, "bader_charges_e": {"C107": 0.1, "H121": -0.01}, "homo_lumo_gap_eV": {"r²SCAN+rVV10": 8.34, "HSE06-D3(BJ)": 8.75}}]}, "structures": {"about": "Positions in Å of the reacting groups and the atoms that hold them, with the vacuum along +z. The slab is periodic in its plane, so two bonded atoms may be printed a cell apart. The minima and saddles are r²SCAN+rVV10's.", "the path's start": "O69 -0.64 6.83 16.97; Zn73 -0.26 8.68 16.70; O82 0.82 4.49 17.16; In105 -0.10 5.57 18.76; C106 2.77 6.72 18.66; C107 1.55 6.73 19.58; H108 3.22 5.73 18.64; H109 3.55 7.43 18.98; H110 2.50 6.96 17.63; H111 1.17 7.75 19.77; H112 1.81 6.34 20.57; C114 -1.79 4.41 19.48; O120 1.32 9.57 17.70; H121 1.37 9.26 18.61; H122 1.31 10.64 17.74", "the saddle": "O69 -0.61 6.79 16.91; Zn73 -0.13 8.66 16.68; O82 0.83 4.44 17.11; In105 0.17 5.74 18.60; C106 3.56 6.36 18.05; C107 2.44 6.42 19.10; H108 4.39 5.71 18.36; H109 3.99 7.35 17.89; H110 3.18 6.02 17.08; H111 2.73 6.98 19.99; H112 2.29 5.40 19.50; C114 -1.17 5.07 20.15; O120 1.37 8.53 17.98; H121 1.69 7.45 18.58; H122 1.56 9.37 18.43", "the path's end": "O69 -0.62 6.80 16.80; Zn73 0.01 8.63 16.62; O82 0.94 4.57 17.09; In105 0.47 6.07 18.47; C106 4.22 6.23 17.22; C107 4.05 5.78 18.67; H108 4.98 5.63 16.71; H109 4.58 7.26 17.17; H110 3.28 6.18 16.66; H111 5.01 5.80 19.20; H112 3.66 4.76 18.75; C114 -0.24 5.52 20.43; O120 1.40 7.96 18.00; H121 3.36 6.44 19.21; H122 1.57 8.57 18.73"}, "notes_on_the_results": {"doubts": ["By the path's start, Ga58–O67 formed too. The equation doesn't show that, and the energies include it.", "In the adsorbed complex, from which the barrier counts, the gas is bonded to Ga65 and not to the reacting site. By the saddle that hold has given way to Zn73–O120, and the value includes that change."]}, "run_times": ["search for the lowest product with the learned potential PET-MAD and D3(BJ), 2 runs (122 to 127 atoms): 491 to 811 s each on 16 vCPUs (AMD EPYC, Intel Xeon).", "first guesses at the step's saddles with the learned potential PET-MAD and D3(BJ), 2 runs (122 to 127 atoms): 559 to 635 s each on 16 vCPUs (AMD EPYC).", "relaxations with a learned potential, and not DFT, 3 runs (114 to 122 atoms): 39 to 61 s each on one shared H100.", "checks of the proposed structures with the learned potential PET-MAD and D3(BJ), 3 runs (122 to 127 atoms): 46 to 275 s each on 8 vCPUs (AMD EPYC).", "r²SCAN+rVV10 relaxation in VASP, with the learned potential PET-MAD choosing the steps, 19 runs (105 to 122 atoms): 822 to 3,013 s each on 32 vCPUs (AMD EPYC, Intel Xeon).", "r²SCAN+rVV10 single point in VASP, after a rough start in RPBE, 22 runs (105 to 122 atoms): 613 to 1,380 s each on 32 vCPUs (AMD EPYC, Intel Xeon).", "r²SCAN+rVV10 relaxation of a molecule in VASP, with the learned potential PET-MAD choosing the steps, 4 runs (3 to 22 atoms): 92 to 4,050 s each on 8 vCPUs (AMD EPYC, Intel Xeon).", "r²SCAN+rVV10 single point of a molecule in VASP, after a rough start in RPBE, 4 runs (3 to 22 atoms): 86 to 232 s each on 8 vCPUs (AMD EPYC, Intel Xeon).", "relaxations with the learned potential PET-MAD and D3(BJ), 2 runs (114 to 119 atoms): 241 to 263 s each on 16 vCPUs (AMD EPYC).", "search for the step's paths with the learned potential PET-MAD and D3(BJ) (122 atoms): 4,672 s on 16 vCPUs (Intel Xeon).", "searches for saddles and their ends with a learned potential, and not DFT, 3 runs (122 atoms): 21 to 246 s each on one shared H100.", "turning groups about their bonds, with no energies: 4 s on 4 vCPUs (AMD EPYC).", "r²SCAN+rVV10 search for saddles and their ends in VASP, with the learned potential PET-MAD choosing the steps (122 atoms): 17,311 s on 32 vCPUs (AMD EPYC).", "rev-vdW-DF2 single point in VASP, after a rough start in RPBE, 6 runs (114 to 122 atoms): 483 to 993 s each on 16 vCPUs (AMD EPYC, Intel Xeon).", "RPBE single point in VASP, after a rough start in RPBE, 6 runs (114 to 122 atoms): 362 to 655 s each on 16 vCPUs (AMD EPYC, Intel Xeon).", "HSE06-D3(BJ) single point in VASP, after a rough start in RPBE, 6 runs (114 to 122 atoms): 1,331 to 2,213 s each on 32 vCPUs (AMD EPYC, Intel Xeon).", "rev-vdW-DF2 single point of a molecule in VASP, after a rough start in RPBE, 2 runs (3 to 8 atoms): 31 to 43 s each on 8 vCPUs (AMD EPYC, Intel Xeon).", "RPBE single point of a molecule in VASP, after a rough start in RPBE, 2 runs (3 to 8 atoms): 17 to 21 s each on 8 vCPUs (AMD EPYC, Intel Xeon).", "HSE06-D3(BJ) single point of a molecule in VASP, after a rough start in RPBE, 2 runs (3 to 8 atoms): 25 to 28 s each on 8 vCPUs (AMD EPYC, Intel Xeon).", "r²SCAN+rVV10 force constants by finite differences in VASP, 5 runs (114 to 122 atoms): 9,602 to 26,069 s each on 32 vCPUs (AMD EPYC, Intel Xeon).", "r²SCAN+rVV10 force constants by finite differences in VASP, 2 runs (3 to 8 atoms): 363 to 1,283 s each on 8 vCPUs (AMD EPYC, Intel Xeon)."]}